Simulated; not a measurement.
{"formula": "K3CePu3Se8", "space_group": "R-3m", "property": "orbital make-up of the electronic states", "method": {"name": "r²SCAN+rVV10, with Löwdin's projections of the states", "program": "our DFT code", "known_error": "In our tests on 61 crystals, our DFT code and VASP agreed within 0.05 eV on a centre and 1 point on a share nine times in ten, but another choice of orbitals often changes a share by 10 to 60% of itself, and typically moves a centre by 0.1 eV, or by 0.3 for an early metal's d and 0.7 for a metal's p."}, "notes": ["Our DFT code projects the states on free atoms' orbitals, made orthogonal by Löwdin's method, and our own script averages over energy, so counts and shares are approximate.", "A shell's centre is the mean energy of the middle 80% of its filled states, over all its element's atoms, and its marks are the means around their 10% and 90% points. Its count includes its share of the bonds, so a formally empty shell has one too.", "Energies are from the Fermi level, and states are counted down to −12 eV, or −17 for K 3p, Ce 5d, Pu 6d and Se 4p. A shell may have gaps between its marks, so its centre is a mean and needn't be a level. Weight in a distant band can pull a mark far out, and the centre too.", "In reality the 5f states of Pu are much changed by spin–orbit coupling and by correlation, which are left out, so their figures are only a rough guide.", "Densities of states are of both spins, and are converged to about 5%, except beside narrow peaks and in dips. Those at the Fermi level are averaged over about 0.1 eV, so beside a steep edge they take in its tail.", "The empty d shell of K isn't projected on, though those of Ca, Sr and Ba are. So the other atoms' figures take in part of that weight, and can read up to about a fifth higher than they would beside one of those three.", "Most metals' empty p shells aren't projected on, so their neighbours' counts and shares take in part of that weight.", "The d shells of Ce and Pu are wide enough to take in part of the neighbours' states, so their weight in the filled states and at the Fermi level can be too high.", "These states are calculated without spin–orbit coupling, which would split Ce 4f and Se 4p.", "The remaining notes are on the crystal's structure and ground state.", "r²SCAN leaves the 4f electron of trivalent Ce at the Fermi level, which can make an insulator a metal. A partly filled 4f shell has several states in r²SCAN, and a calculation can end in one that is up to 0.1 eV per atom above the lowest.", "A partly filled 5f shell has several states in r²SCAN, and a calculation can end in one that is up to 0.1 eV per atom above the lowest, with another gap and another ranking of the magnetic orders.", "r²SCAN+rVV10 can give a metal moments that are too large, or that the real one lacks, and can choose the wrong order."], "caution": "The crystal's structure or ground state is in some doubt; see the notes after the results.", "structure": {"cell": {"a": 8.509, "c": 22.708}, "sites": [["K", "9d", 0.5, 0, 0.5], ["Ce", "3a", 0, 0, 0], ["Pu", "9e", 0.5, 0, 0], ["Se", "6c", 0, 0, 0.2634], ["Se", "18h", 0.1659, 0.8341, 0.5982]], "relaxed_in": "r²SCAN+rVV10", "starting_structure": "a calculated one from the Alexandria database"}, "values": {"filled_shells": {"K 3p": {"electrons_per_atom": 6.0, "centre_eV": -14.03, "lower_mark_eV": -14.1, "upper_mark_eV": -13.9}, "Ce 5d": {"electrons_per_atom": 1.9, "centre_eV": null, "lower_mark_eV": null, "upper_mark_eV": -1.8}, "Ce 4f": {"electrons_per_atom": 1.0, "centre_eV": -0.66, "lower_mark_eV": -2.1, "upper_mark_eV": 0.0}, "Pu 6d": {"electrons_per_atom": 2.1, "centre_eV": null, "lower_mark_eV": null, "upper_mark_eV": -2.0}, "Pu 5f": {"electrons_per_atom": 5.2, "centre_eV": -1.08, "lower_mark_eV": -2.2, "upper_mark_eV": -0.2}, "Se 4p": {"electrons_per_atom": 4.6, "centre_eV": -2.37, "lower_mark_eV": -3.4, "upper_mark_eV": -1.4}}, "states_at_the_fermi_level_per_eV_per_atom": 0.9, "mean_states_per_eV_per_atom_in_ranges_from_the_fermi_level": {"−1.5 to 0 eV": 0.79, "−0.3 to 0 eV": 0.65, "0 to 0.3 eV": 0.24, "0 to 1.5 eV": 0.83}, "shares_at_the_fermi_level_percent": {"Pu 5f": 57, "Ce 4f": 39, "Se 4p": 2, "Pu 6d": 1}, "states_at_the_fermi_level_per_eV_per_atom_of_its_element": {"Ce 5d": 0.006, "Ce 4f": 5.29, "Pu 6d": 0.033, "Pu 5f": 2.58, "Se 4p": 0.038}}, "ground_state": {"method": "r²SCAN+rVV10", "program": "our DFT code", "energy_above_hull_meV_per_atom": 25, "magnetic_order": "ferromagnetic", "kind_of_order_is_decided_in_this_method": false}, "notes_on_the_results": {"notes": ["Part of Ce 5d lies far down, among the s bands, which pull its lower mark down to −11.1 eV, and can pull its centre too, which comes out at −3.38 eV, so neither is given as a value.", "Part of Pu 6d lies far down, among the s bands, which pull its lower mark down to −12.4 eV, and can pull its centre too, which comes out at −4.25 eV, so neither is given as a value.", "Within 1.5 eV of the Fermi level the density of states, per eV and atom and averaged over about 0.1 eV, is highest (2.06) at +1.35 eV. It stays above half of that from +1.18 to +1.48 eV. Unaveraged, it is under 0.002, as in a gap or a very light band, from about +0.03 to +0.48 eV.", "The remaining notes are on the crystal's structure and ground state.", "The ground state's moments on plutonium are the spins alone, without the orbital moments that spin–orbit coupling brings. The real moments on plutonium, and their order, may be quite different, or they may vanish.", "The magnetic order is undecided, since the lowest states are too close to rank with confidence.", "The ground state's Fermi level lies less than 0.1 eV below a gap of about 0.5 eV, with 1 hole between them for every 15 atoms. r²SCAN puts the filled 5f levels of plutonium too high and the empty ones too low, which can close a gap, and then makes its magnetic order unreliable.", "Spin–orbit coupling takes the ground state's density of states at the Fermi level from 0.90 to 1.73 per eV per atom. So large a change may come from a sharp peak, and is then unreliable."]}, "run_times": {"this_property": ["Our DFT code, r²SCAN+rVV10 single point with density of states, 2 runs (15 atoms, 10×10×10 k-mesh for the density of states, spin-polarised): 4.8 min (8×8×8 k-mesh) and 5.9 min (5×5×5 k-mesh) on 16 vCPUs."]}}